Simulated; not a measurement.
{"material": "amorphous Hf₆₀Y₂₂Al₁₈ oxynitride with 20% N", "nominal_atomic_percent": {"Al": 6.83, "Hf": 22.76, "N": 12.41, "O": 49.66, "Y": 8.34}, "how_its_cells_were_made": "The learned potential PET-MAD-S 1.6 cooled 6 melts of about 100 atoms (starting temperature 4200 to 4500 K) at 92 to 99 K/ps, with its pressure corrected to DFT's, to 45% of their starting temperature, and then to 300 K in a few ps. VASP, in r²SCAN+rVV10 without spin, then relaxed each glass's atoms and volume at 0 K. Springs kept the hot anions from pairing. So fast a quench leaves more disorder than a real glass has, and the composition may really crystallise or unmix.", "cell": "Number 4 of 6. One cell's values scatter about the glass's.", "atoms_in_the_cell": {"Al": 7, "Hf": 23, "N": 13, "O": 49, "Y": 8}, "structure": {"method": "A learned potential's quench, last relaxed in r²SCAN+rVV10 by our DFT code.", "cubic_cell_side_angstrom": 10.884, "positions_angstrom": {"Al": [[0.77, 5.48, 7.58], [5.16, 6.11, 10.76], [10.71, 7.11, 9.53], [3.34, 6.95, 2.99], [9.54, 1.09, 8.3], [6.86, 0.74, 6.54], [3.04, 3.98, 1.38]], "Hf": [[1.4, 1.85, 6.71], [0.01, 2.13, 3.35], [7.04, 2.06, 4.05], [3.83, 10.77, 6.49], [3.62, 1.78, 3.68], [9.19, 3.71, 6.05], [8.84, 10.34, 2.61], [8.06, 5.77, 0.11], [10.63, 10.43, 0.13], [5.27, 1.29, 9.24], [4.96, 3.19, 6.28], [8.59, 2.23, 0.69], [4.79, 7.01, 5.44], [6.69, 9.25, 0.31], [5.87, 2.92, 1.29], [10.81, 3.36, 9.98], [8.83, 4.7, 2.87], [5.56, 9.99, 4.05], [0.69, 5.2, 1.66], [7.27, 3.71, 8.58], [4.69, 8.63, 8.91], [3.54, 0.4, 0.79], [7.16, 7.37, 3.11]], "N": [[0.22, 8.96, 9.74], [4.99, 10.31, 10.56], [5.05, 0.93, 5.08], [7.24, 1.31, 2.15], [0.25, 2.82, 5.36], [7.02, 2.59, 6.25], [5.24, 3.29, 8.31], [8.84, 3.06, 4.07], [7.4, 4.17, 1.52], [10.17, 3.73, 1.39], [9.91, 1.35, 10.08], [6.74, 2.16, 10.34], [3.92, 7.29, 10.16]], "O": [[2.75, 5.75, 1.86], [10.83, 5.64, 3.46], [0.38, 8.83, 5.4], [0.5, 6.62, 0.27], [4.56, 4.48, 0.45], [2.23, 4.61, 7.17], [5.38, 3.04, 3.44], [9.94, 1.1, 1.78], [6.42, 7.11, 0.83], [8.07, 5.95, 4.31], [5.63, 0.0, 7.64], [3.62, 1.77, 10.17], [10.87, 0.39, 7.32], [6.51, 5.5, 9.65], [8.71, 6.58, 1.84], [2.04, 0.17, 5.68], [3.08, 2.94, 5.21], [7.4, 0.05, 4.86], [2.53, 8.39, 2.44], [3.43, 1.71, 7.41], [10.15, 0.28, 4.09], [1.76, 1.06, 3.12], [1.78, 3.66, 2.81], [0.02, 5.11, 9.08], [3.77, 2.34, 1.68], [8.01, 5.03, 7.25], [9.02, 8.11, 6.73], [10.66, 9.52, 1.98], [1.16, 2.57, 8.61], [8.8, 8.66, 3.81], [1.77, 3.93, 0.09], [9.26, 2.78, 7.84], [6.74, 9.33, 2.42], [4.08, 9.18, 5.17], [8.96, 6.89, 9.61], [1.84, 10.46, 0.45], [10.62, 5.3, 6.17], [5.27, 7.52, 7.33], [5.08, 6.93, 3.25], [8.25, 0.23, 7.48], [6.42, 8.21, 4.88], [3.13, 9.58, 8.03], [4.22, 10.81, 2.7], [6.69, 8.55, 9.36], [8.74, 3.97, 10.1], [0.88, 7.14, 7.99], [8.51, 10.0, 0.52], [2.9, 6.57, 4.67], [5.11, 5.09, 5.79]], "Y": [[2.06, 8.15, 0.31], [7.53, 7.11, 7.86], [1.71, 4.66, 4.9], [9.94, 7.11, 5.01], [3.09, 3.65, 9.04], [9.32, 10.06, 5.82], [1.02, 9.22, 7.59], [1.29, 9.83, 3.66]]}}, "density": {"method": "The volume that VASP's r²SCAN+rVV10 gave after the learned potential's quench.", "known_error": "It was 4% from the measured density (root mean square) in 45 oxide glasses and dense films.", "g_per_cm3": 7.69}, "thermal_conductivity": {"method": "Calculated by the harmonic theory of Allen and Feldman, in r²SCAN+rVV10 without spin, by our plane-wave PAW DFT code. That relaxed the cell's atoms again at its volume, to 0.003 eV/Å, and found its force constants by perturbation theory, at 500 eV and Γ. They were interpolated to 4×4×4 wavevectors, with the long-ranged forces of the Born charges. A mode's diffusivity sums its couplings to the others by the heat flux, and we gave that sum's delta function a Gaussian's standard deviation of 1.2 meV, which is four spacings of the lower half of the modes. The modes have Bose–Einstein statistics, and the structure is frozen at every temperature. Anharmonicity, the long free paths of sound waves, any electrons' heat and a film's interfaces are left out.", "known_error": "It usually reads low, and it failed its check on films. For about 55 bulk oxide glasses at room temperature, it gave a median 0.8 of the measured value, and 0.65 to 1.1 for eight in ten. About a quarter of those were measured as diffusivities, which we multiplied by our own heat capacities. For 19 oxide and nitride films the median was 0.8 too, but that range was 0.5 to 1.6, and it predicted the changes between one laboratory's films no better than assuming none. In–Zn and In–Ga–Zn oxides read 0.45 to 0.75, and no oxide of Hf or Zr could be checked. Other temperatures are nearly unchecked, and the cold values can be much lower still, as Si₃N₄'s was at 100 K.", "at_300_k_w_per_m_k": 0.809, "along_x_y_and_z_at_300_k_w_per_m_k": [0.801, 0.774, 0.851], "by_temperature_w_per_m_k": {"100 K": 0.397, "150 K": 0.548, "200 K": 0.663, "250 K": 0.748, "300 K": 0.809, "400 K": 0.886, "500 K": 0.929, "600 K": 0.955}}, "dielectric_response": {"method": "Perturbation theory in r²SCAN+rVV10 by our DFT code, on a shifted 2×2×2 mesh, with the ions' part from the harmonic modes at Γ. One soft mode can dominate that part in a cell.", "known_error": "These weren't themselves checked against measurements. In 356 oxide cells both constants were a median 2% above those of a method in VASP, whose static constant erred by about 25% against measured oxides. That one was 1.6 to 1.8 times too high for five of nine films with much La or Zr, and only 0.4 to 0.6 of the four highest measured constants, those of Nb₂O₅, SrTa₂O₆, LaLuO₃ and a bismuth borate.", "electronic_dielectric_constant": 4.56, "static_dielectric_constant": 18.6, "mean_born_charges_e": {"Al": 2.89, "Hf": 4.67, "N": -3.03, "O": -2.44, "Y": 3.92}}, "run_times": ["r²SCAN+rVV10 relaxation, perturbation theory with a field and Allen–Feldman sums in our DFT code (100 atoms): 680 s on 16 vCPUs (AMD EPYC)."]}